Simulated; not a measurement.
{"formula": "Tl5UTe5", "space_group": "P-1", "property": "magnetic ground state among collinear orders", "method": {"name": "r²SCAN+rVV10", "program": "dft", "known_error": "On compounds of Ce, Yb and the actinides in our tests, it told rightly whether a magnet has a net moment or is an antiferromagnet in 29 of 41, and gave moments to 30 of 43 that have no magnetic order. Its competing phases and elements may have used any of our builds. Put on one zero, their energies agreed within 0.13 meV per atom in nine of ten, but about one magnetic run in fifty ended in another state."}, "notes": ["The moments are spins alone, and a site's is that within a sphere whose radius is about 0.4 of its atom's shortest bond.", "A label such as Te3 counts that element's sites, in the structure's order.", "The values with spin–orbit coupling rest on a further run, with no atom moved and the spins started along c. All the others leave it out. A small change in an actinide's spin doesn't show that the coupling matters little.", "A partly filled 5f shell has several states in r²SCAN, and a calculation can end in one that is up to 0.1 eV per atom above the lowest, with another gap and another ranking of the magnetic orders. An order of the 5f electrons can distort a crystal far more here than it really does: in our tests it strained a cubic one by 3.5%.", "The moments on uranium are the spins alone, without the orbital moment, which opposes the spin and is usually as large or larger. The real moments on uranium, and their order, may be quite different, or they may vanish."], "caution": "Some of these results are doubtful; see the notes after them.", "structure": {"cell": {"a": 6.444, "b": 7.953, "c": 9.417, "alpha": 107.37, "beta": 97.39, "gamma": 113.05}, "sites": [["Tl", "1a", 0, 0, 0], ["Tl", "2i", 0.2577, 0.6078, 0.1839], ["Tl", "2i", 0.3862, 0.7081, 0.7137], ["U", "1b", 0, 0, 0.5], ["Te", "1f", 0.5, 0, 0.5], ["Te", "2i", 0.1427, 0.3257, 0.3833], ["Te", "2i", 0.2007, 0.2978, 0.8168]], "relaxed_in": "r²SCAN+rVV10", "starting_structure": "a calculated one from the Alexandria database"}, "values": {"magnetic_order": "antiferromagnetic", "kind_of_order_is_decided_in_this_method": true, "net_moment_μB_per_formula_unit": 0.0, "site_moments_μB": {"U": [1.83, -1.83], "Te3": [0.1, -0.1], "Te2": [0.08, -0.08]}, "with_spin_orbit": {"sizes_of_spin_moments_μB": {"U": 1.65}}, "without_it_on_the_same_k_points": {"sizes_of_spin_moments_μB": {"U": 1.83}}, "list_of_orders_from_another_structure_or_filling": [{"order": "the ground state's order (spins opposed in all of the U–U pairs at 6.42 Å, half at 8.03 Å and all at 9.50 Å)", "energy_meV_per_magnetic_atom": -32}, {"order": "spins opposed in none of the U–U pairs at 6.42 Å, none at 8.03 Å and all at 9.50 Å", "energy_meV_per_magnetic_atom": -29}, {"order": "spins opposed in none of the U–U pairs at 6.42 Å, all at 8.03 Å and all at 9.50 Å", "energy_meV_per_magnetic_atom": -27}, {"order": "spins opposed in none of the U–U pairs at 6.42 Å, all at 8.03 Å and none at 9.50 Å", "energy_meV_per_magnetic_atom": -16.4}, {"order": "parallel spins", "energy_meV_per_magnetic_atom": 0}]}, "ground_state": {"method": "r²SCAN+rVV10", "program": "dft", "energy_above_hull_meV_per_atom": 101}, "notes_on_the_results": {"notes": ["By their coarse meshes of k-points, the list's energies can be several meV off.", "The runs in the list of orders had another structure, spin state or filling of the orbitals than the ground state, so their energies don't measure the coupling of its spins.", "The crystal's relaxation began in space group C2/m with 11 atoms in the primitive cell, and didn't keep that symmetry.", "Spins are opposed in all of the U–U pairs at 6.44 Å and in none at 7.95 Å. The spins form alternating (1 0 −1) layers, 5.5 Å apart. The pairs that Te bridges at over 140° are U–Te–U at 6.44 Å (180°), all opposed. With its spins parallel, the net moment is 1.00 μB per formula unit, which counts the spin outside the spheres too.", "This is the lowest state found from seven collinear starts. The list's distances and energies, per U, are from rougher runs with fewer k-points, on the structure to which parallel spins first relaxed. With the two compared states relaxed and with the full k-points, this state lies 18.2 meV per U below parallel spins. The list leaves out further states, from −15.3 up.", "Parallel spins gain 27 meV per U by a distortion that changes the crystal's symmetry, to which an opposed order led, and the comparison allows for that. Much of that gain may come from another filling of the f orbitals, and not from the atoms' moves.", "The ground state's band edges weren't searched for again with spin–orbit coupling, so its gap with that may be too wide.", "In r²SCAN+rVV10, a gap as narrow as this crystal's is often half the real one, or less."]}}